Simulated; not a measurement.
{"formula": "InP", "space_group": "F-43m", "property": "a dopant's or impurity's charge states, levels and formation energy", "of": {"defect": "Sb on P's site"}, "series": ["Guests on P's site in InP (F-43m)", "Sb on P's site in different crystals"], "results": {"r²SCAN+rVV10": {"method": {"name": "r²SCAN+rVV10 supercell at one k-point, searched from several starting structures in PBEsol, corrected for its size, and set against HSE06's band edges, with the energies of the states that are stable or nearly so from a larger supercell of 128 atoms at four k-points", "program": "VASP 6.6.1 for the supercells and the alignment of the band edges, and our DFT code for the host's permittivities, gap in HSE06 and competing phases, with our own scripts for the search, the relaxations and the size correction", "known_error": "As it's run here, against 16 measured levels of s and p elements on a site (12 in Si or Ge), this method was 0.09 eV off on average, or 7% of the gap (34% at worst), where guessing mid-gap is 31% off. That passed our mark. It gave no value for 2 more. The tests of the method as it's run here weren't blind: the calculation, and our rules for which values count, were refined after results on those cases had been seen, though nothing was fitted to them. Formation energies were checked only for 8 interstitial 3d metals in Si, and were 0.43 eV (16%) from measured ones on average, and mostly too low.", "formation_energies": "They are VASP's, all shifted by under 0.01 eV, which is our DFT code's difference from it on single points at a charge of 0, each with its own elements. That is because VASP's PAW files here are lighter."}, "values": {"host_band_gap_in_HSE06_eV": 1.42, "stable_charges": [0], "transition_levels": [], "formation_energy_with_fermi_level_at_valence_band_top_eV": {"0": 0.38}, "formation_energy_with_fermi_level_in_mid_gap_eV": 0.38, "growth_for_these_energies": {"favours_the_defect": "most", "chemical_potentials_from_elements_at_0_K_eV": {"Sb": 0.0, "P": -0.3}, "in_equilibrium_with": ["solid InSb from the Materials Project"]}}, "bader_charges": {"method": "Bader's partition of r²SCAN+rVV10's density in our DFT code, on VASP's structures and spins, in units of e. They are usually much smaller than formal charges.", "by_the_cell's_charge": {"0": {"guest": -0.58, "atom_that_it_replaces": -0.97, "nearest_neighbours": [{"element": "In", "count": 4, "mean_charge": 0.86, "in_the_perfect_crystal": 0.97}]}}}, "second_code": {"method": "Our DFT code repeated the stable states in r²SCAN+rVV10 as single points on VASP's structures and spins, with its own PAW files and its own energies of the elements. It then searched each for a lower electronic state, with the spin free and the atoms held. The structures, the band edges, any change in a larger supercell and any hydrogen-like estimate are taken from the first calculation, so those aren't checked.", "formation_energy_from_the_elements_in_mid_gap": {"VASP_eV": 0.67, "dft_eV": 0.67, "difference_as_percent": 0.1}, "search_by_charge": {"0": "It found no state more than 0.05 eV lower."}}}, "HSE06": {"method": {"name": "HSE06 supercell at one k-point, with the atoms relaxed from where r²SCAN+rVV10 left them after a search in PBEsol, and corrected for its size, with r²SCAN+rVV10's changes of energy in a larger supercell of 128 atoms at four k-points", "program": "Our DFT code, after the semilocal runs in VASP 6.6.1, with our own scripts for the search, the relaxations and the size correction", "known_error": "As it's run here, against 18 measured levels of s and p elements on a site (13 in Si or Ge), this method was 0.08 eV off on average, or 9% of the gap (36% at worst), and mostly too high, where guessing mid-gap is 32% off. That passed our mark. The tests of the method as it's run here weren't blind: the calculation, and our rules for which values count, were refined after results on those cases had been seen, though nothing was fitted to them."}, "values": {"host_band_gap_eV": 1.42, "stable_charges": [0], "transition_levels": []}}, "DD-RSH-CAM": {"method": {"name": "DD-RSH-CAM supercell at one k-point, with the atoms relaxed from where r²SCAN+rVV10 left them after a search in PBEsol, and corrected for its size, with r²SCAN+rVV10's changes of energy in a larger supercell of 128 atoms at four k-points", "program": "Our DFT code, after the semilocal runs in VASP 6.6.1, with our own scripts for the search, the relaxations and the size correction", "known_error": "As it's run here, against 16 measured levels of s and p elements on a site (13 in Si or Ge), this method was 0.10 eV off on average, or 10% of the gap (42% at worst), and mostly too high, where guessing mid-gap is 31% off. That passed our mark. It gave no value for 2 more. The tests of the method as it's run here weren't blind: the calculation, and our rules for which values count, were refined after results on those cases had been seen, though nothing was fitted to them."}, "values": {"host_band_gap_eV": 1.45, "stable_charges": [0], "transition_levels": []}}}, "agreement": "The functionals r²SCAN+rVV10, HSE06 and DD-RSH-CAM agree that this defect stays neutral, with no donor or acceptor level. These results aren't independent: the hybrids start from r²SCAN+rVV10's structures and spins, or from each other's, and try no other charge, and r²SCAN+rVV10 takes HSE06's band edges.", "formation_energy_from_the_elements_in_mid_gap": {"about": "The guest comes from its element at 0 K, and any atom that it replaces returns to its own, so no compound limits their chemical potentials. The Fermi level is in the middle of HSE06's gap, and each method has its own lowest charge there. The elements have r²SCAN's structures and magnetic orders in each method, but for weak moments and moves worth under 0.05 eV, and any change that r²SCAN found in a larger supercell is added in each. Unless it's noted otherwise, the r²SCAN and rev-vdW-DF2 values are VASP's, shifted by our DFT code's difference from it on single points in r²SCAN. The HSE06 value comes from the same code and supercells as its levels, with no dispersion forces. The rev-vdW-DF2 value comes from single points in VASP on r²SCAN's structures and spins, at each charge within 0.5 eV of the lowest in r²SCAN. HSE06's and rev-vdW-DF2's formation energies haven't been checked against measurements.", "r²SCAN+rVV10": {"program": "VASP, shifted towards our DFT code", "charge": 0, "energy_eV": 0.67}, "HSE06": {"program": "our DFT code", "charge": 0, "energy_eV": 0.67, "by_charge_with_fermi_level_at_valence_band_top_eV": {"0": 0.67}}, "rev-vdW-DF2": {"program": "VASP, shifted towards our DFT code", "charge": 0, "energy_eV": 0.77}, "agreement": {"on_the_sign": "they agree", "spread_eV": 0.1, "spread_as_percent_of_the_mean_size": 14}}, "explaining_quantities": {"about": "These are for the first supercell, and the charges that came out stable, except those whose energy is only an estimate. Each functional relaxes from the last one's structure, and stops once it's predicted to gain under 8 meV more (16 in r²SCAN, after its first step), so distances may be a few hundredths of an Å off its own minimum, or still the last one's. One k-point can split bonds that should be equal, by as much as 6% for a soft centre in a narrow gap, and so a splitting of that size doesn't show a real distortion. A guest's move off its site may be false too. Orbitals are Kohn–Sham ones at the supercell's one k-point, which misses the band edges, and count from that functional's own valence-band top with no correction for the cell's charge, so they aren't transition levels. The nearest atoms needn't all be bonded.", "host_band_edges_on_r²SCAN+rVV10's_structure_with_the_mean_potentials_aligned": {"r²SCAN+rVV10": {"valence_band_top_eV": 0.0, "conduction_band_bottom_eV": 1.06}, "HSE06": {"valence_band_top_eV": -0.24, "conduction_band_bottom_eV": 1.18}}, "host_static_permittivity_in_r²SCAN_principal_values": [12.5, 12.5, 12.5], "r²SCAN+rVV10": {"moments_and_shares": "within VASP's atomic spheres", "nearest_atoms_of_the_replaced_atom_Å": {"In": [2.55, 2.55, 2.55, 2.55]}, "by_charge": {"0": {"no_atom_moved_in_this_functional": true, "nearest_atoms_Å": {"In": [2.71, 2.71, 2.72, 2.72]}, "guest_off_its_site_Å": 0.01, "largest_move_of_a_host_atom_Å": 0.17, "the_cell's_moment_μB": 0, "highest_filled_orbital": {"eV": 0.0, "percent_on_the_guest": 8}, "lowest_empty_orbital": {"eV": 2.13, "percent_on_the_guest": 0}}}}, "HSE06": {"moments_and_shares": "Hirshfeld's and Voronoi's, in our DFT code", "nearest_atoms_of_the_replaced_atom_Å": {"In": [2.55, 2.55, 2.55, 2.55]}, "by_charge": {"0": {"no_atom_moved_in_this_functional": true, "nearest_atoms_Å": {"In": [2.71, 2.71, 2.72, 2.72]}, "guest_off_its_site_Å": 0.01, "largest_move_of_a_host_atom_Å": 0.17, "the_cell's_moment_μB": 0, "highest_filled_orbital": {"eV": -0.05, "percent_on_the_guest": 9}, "lowest_empty_orbital": {"eV": 2.58, "percent_on_the_guest": 0}}}}, "DD-RSH-CAM": {"moments_and_shares": "Hirshfeld's and Voronoi's, in our DFT code", "nearest_atoms_of_the_replaced_atom_Å": {"In": [2.55, 2.55, 2.55, 2.55]}, "by_charge": {"0": {"nearest_atoms_Å": {"In": [2.73, 2.73, 2.73, 2.74]}, "guest_off_its_site_Å": 0.01, "largest_move_of_a_host_atom_Å": 0.19, "the_cell's_moment_μB": 0, "highest_filled_orbital": {"eV": -0.03, "percent_on_the_guest": 11}, "lowest_empty_orbital": {"eV": 2.66, "percent_on_the_guest": 0}}}}}, "structure": {"host": {"relaxed_in": "r²SCAN+rVV10", "relaxed_by": "our DFT code", "cell": {"a": 5.886}, "sites": [["In", "4a", 0, 0, 0], ["P", "4c", 0.25, 0.25, 0.25]], "starting_structure": "a measured one from the Crystallography Open Database"}, "defect_in_r²SCAN+rVV10": {"supercell_vectors_Å": [[-8.829, 0.0, 8.829], [0.0, 8.829, 8.829], [-8.829, 8.829, 0.0]], "the_16_nearest_atoms_from_the_guest_by_charge_Å": {"0": [["In", 1.56, -1.57, 1.57], ["In", -1.57, -1.57, -1.56], ["In", -1.57, 1.56, 1.57], ["In", 1.57, 1.57, -1.57], ["P", 2.96, 2.96, 0.02], ["P", -2.97, 0.01, -2.96], ["P", -0.02, 2.96, -2.97], ["P", -2.97, 2.96, -0.01], ["P", 0.0, -2.97, -2.96], ["P", 0.01, 2.96, 2.97], ["P", 2.96, 0.0, 2.97], ["P", 2.96, -2.97, 0.0], ["P", 2.97, -0.01, -2.97], ["P", -0.01, -2.97, 2.97], ["P", -2.97, -2.97, 0.02], ["P", -2.97, -0.02, 2.97]]}}}, "notes": {"on all the methods": ["Charges from +2 to −2 were calculated, in a supercell of 54 atoms whose images lie 12.5 Å apart. There, at one mean-value k-point, away from Γ, VASP relaxed 19 defect structures with PBEsol, and then, with r²SCAN+rVV10, the best at each charge that the defect held. A relaxation stops, often at its first step in the second functional, once it is predicted to gain under 4 meV more in the first or 8 meV in the second (16 after its first step), and that gain is counted. One that runs out of steps may have up to 50 meV left. The size correction (after Kumagai and Oba) uses a static permittivity of 12.5. Of the structures in PBEsol, 4 began from random distortions, at a charge of 0. Where PBEsol left other forms near the best there, the lowest few were relaxed in r²SCAN+rVV10 too. That stage found no clearly lower state that is counted.", "An electron that might trap itself beside it wasn't sought.", "Only the nearest neighbours are listed, so longer bonds may be left out.", "Every value leaves out spin–orbit coupling, which in r²SCAN+rVV10 narrows the host's gap by 0.03 eV (3%).", "The host was relaxed with its symmetry kept. On a coarser k-mesh that both codes took, VASP's gap with the supercell's PAW files differs from our DFT code's in HSE06 by −0.004 eV (−0.2%), and in DD-RSH-CAM by −0.016 eV (−1.1%).", "DD-RSH-CAM's share of exact exchange comes from the electronic permittivity in r²SCAN, and wasn't made self-consistent. Fitted to the screening in the random-phase approximation on r²SCAN's bands, its inverse range is 1.20 Å⁻¹.", "The search can still miss a lower structure. In 91 settled defects of a random sample, twelve further random starting structures at each charge that they held lowered the least energy at some Fermi level by over 0.1 eV in 11, in r²SCAN's first supercell. The median of those falls was 0.4 eV (17% of the gap), and the largest 1.9 eV. Counting unstable charges too, 27 of 424 states fell by over 0.1 eV. This record's values include no such further random structures.", "To scale any error here, 0.1 eV is 7.1% of this crystal's gap in HSE06. The tests and other runs of ours that the methods' notes cite mostly used earlier builds of the programs."], "on r²SCAN+rVV10": ["Aligned by the mean electrostatic potential, HSE06's valence-band top lies 0.24 eV below r²SCAN+rVV10's, and its conduction-band bottom 0.12 eV above r²SCAN+rVV10's, whose gap is 1.06 eV with the supercell's settings. Unless it is said below, a deep level stays put while those edges move, so its depth changes by that edge's shift.", "With r²SCAN+rVV10, VASP also relaxed the states that are stable or nearly so in a larger supercell, of 128 atoms whose images lie 16.6 Å apart, and corrected them likewise. That changed their energies by −0.06 eV at 0. In that cell they and the perfect crystal were last relaxed with four k-points in place of one, which by itself changed their energies by up to 0.01 eV. The results include those changes, while the structures are the first cell's. Any other charge takes the change of the nearest one that was repeated. Counting from the valence-band top, the first cell alone gave no level in the gap.", "The defect is neutral at every Fermi level, with no level in the gap.", "At a charge of 0, it has 4 In at 2.72 Å, where P had 4 In at 2.55 Å.", "The chemical potentials rest on energies at 0 K in r²SCAN+rVV10, by our DFT code, of the elements, the host and any competing phases, each relaxed within its symmetry and searched for lower magnetic states in small cells. Those phases were picked from lists of known and predicted crystals by earlier calculations and learned potentials' estimates, so one may have been missed. Unmeasured cells that seem to be only the host with a little of the guest weren't counted.", "The formation energy depends only on the difference between the two chemical potentials, and other pairs may give the same."], "on HSE06": ["Our DFT code then relaxed the perfect cell and one of the defect's structures in HSE06, on the same lattice but without dispersion forces. The perfect cell's atoms hardly moved. The valence-band top is the perfect cell's highest level, moved by HSE06's step from its k-point to the true top, and the gap of 1.4 eV is HSE06's by our DFT code.", "At each structure's end our DFT code searched for a lower electronic state, with the net spin free. The atoms were held in that search, so it can miss a state that is lower only once they have moved. For the states that count it found none more than 0.03 eV lower.", "With r²SCAN+rVV10, VASP also relaxed the states that are stable or nearly so in a larger supercell, of 128 atoms whose images lie 16.6 Å apart, and corrected them likewise. That changed their energies by −0.06 eV at 0. In that cell they and the perfect crystal were last relaxed with four k-points in place of one, which by itself changed their energies by up to 0.01 eV. HSE06 wasn't run in that cell, and its energies at those charges are given the same changes. Any other charge takes the change of the nearest one that was repeated.", "The defect is neutral at every Fermi level, with no level found in the gap. No positive state was found to be stable in the gap. No negative state was found to be stable in the gap.", "Counting from the valence-band top, the study from r²SCAN+rVV10's energies, in the same gap, has no level in the gap.", "At a charge of 0, it has 4 In at 2.72 Å, where P had 4 In at 2.55 Å.", "The defect's own relaxation in HSE06 gained 0.00 eV at 0."], "on DD-RSH-CAM": ["Our DFT code then relaxed the perfect cell and one of the defect's structures in DD-RSH-CAM, on the same lattice but without dispersion forces. The perfect cell's atoms hardly moved. The valence-band top is the perfect cell's highest level, moved by DD-RSH-CAM's step from its k-point to the true top, and the gap of 1.5 eV is DD-RSH-CAM's by our DFT code. DD-RSH-CAM's share of exact exchange falls from 100% at short range to 10% at long range, which is the inverse of the crystal's electronic permittivity, and is half way between at 0.4 Å.", "At each structure's end our DFT code searched for a lower electronic state, with the net spin free. The atoms were held in that search, so it can miss a state that is lower only once they have moved. For the states that count it found none more than 0.03 eV lower.", "With r²SCAN+rVV10, VASP also relaxed the states that are stable or nearly so in a larger supercell, of 128 atoms whose images lie 16.6 Å apart, and corrected them likewise. That changed their energies by −0.06 eV at 0. In that cell they and the perfect crystal were last relaxed with four k-points in place of one, which by itself changed their energies by up to 0.01 eV. DD-RSH-CAM wasn't run in that cell, and its energies at those charges are given the same changes. Any other charge takes the change of the nearest one that was repeated.", "The defect is neutral at every Fermi level, with no level found in the gap. No positive state was found to be stable in the gap. No negative state was found to be stable in the gap.", "Counting from the valence-band top, the study from r²SCAN+rVV10's energies, in HSE06's gap of 1.4 eV, has no level in the gap.", "At a charge of 0, it has 4 In at 2.73 Å, where P had 4 In at 2.55 Å.", "The defect's own relaxation in DD-RSH-CAM gained 0.00 eV at 0."]}, "run_times": ["HSE06 single point, with a search for lower states, in our DFT code (54 atoms): 141 s on 8 vCPUs (AMD EPYC).", "HSE06 relaxation, with a search for lower states, in our DFT code (54 atoms): 51 s on 8 vCPUs (AMD EPYC).", "HSE06 band edges of the host in our DFT code (2 atoms): 5 s on 16 vCPUs (AMD EPYC).", "HSE06 relaxation, with a search for lower states, in our DFT code (54 atoms): 16 s on one H200.", "DD-RSH-CAM single point, with a search for lower states, in our DFT code (54 atoms): 185 s on 8 vCPUs (AMD EPYC).", "DD-RSH-CAM relaxation, with a search for lower states, in our DFT code (54 atoms): 76 s on 8 vCPUs (AMD EPYC).", "DD-RSH-CAM band edges of the host in our DFT code (2 atoms): 6 s on 16 vCPUs (AMD EPYC).", "DD-RSH-CAM relaxation, with a search for lower states, in our DFT code (54 atoms): 32 s on one H200.", "HSE06 single point of a reference in our DFT code, 2 runs (2 to 4 atoms): 9 to 18 s each on 8 vCPUs (AMD EPYC).", "r²SCAN+rVV10 single point, with a search for lower states, in our DFT code, 2 runs (54 atoms): 41 to 46 s each on 8 vCPUs (AMD EPYC).", "r²SCAN+rVV10 single point of a reference in our DFT code, 2 runs (2 to 4 atoms): 5 s each on 8 vCPUs (AMD EPYC, Intel Xeon)."]}